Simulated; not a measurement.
{"step": "WCl5* + AlH3Cl* → WHCl5* + AlH2Cl*", "face": "W(110)", "about": "Part of a network of reactions for the thermal atomic layer deposition of W on itself. The slab was cut from the crystal at rev-vdW-DF2's lattice (a = 3.172 Å), and is 6.7 Å thick, with its lowest 50% of atoms held. In rev-vdW-DF2's tests of this slab with Cl, CO and an adatom, a finer k-mesh than the energies' moved an energy of adsorption by up to 0.04 eV (2.1%), a wider cell (where the site was the same) by 0.010 eV (0.5%), and more held layers by 0.02 eV (0.8%), where the percentages are of those energies' mean size.", "method": "Plane-wave PAW DFT in our DFT code. rev-vdW-DF2 made the structures and vibrations, from starts that learned potentials proposed, and r²SCAN+rVV10, optB88-vdW and RPBE are single points on those structures. optB88-vdW is close kin to rev-vdW-DF2, so their agreement shows little, and RPBE has no dispersion, so it binds large fragments too weakly. A star marks what is adsorbed. Each fragment is alone in its cell on a clean face, where a film that grows is crowded and rough. Energies are electronic, with no zero-point energy unless they say so. The slab is W64, with its lowest 32 atoms held, in a cell of 1.14 nm² by 25 Å, with a dipole correction. Its k-mesh is 3×3 for structures and 3×3 for energies, which are extrapolated from a Gaussian smearing of 0.2 eV. Each energy had a search for lower electronic states. rev-vdW-DF2's also tested for a magnet, and the other methods have spin only where it found one. Wavenumbers are with the slab held still, so by the reduced mass the stretch of a bond to one of its atoms is too low, by up to about half where that atom is much the lighter. Reactants and products are each at their lowest found, and apart, from runs that aren't among those timed here. For a metal complex that any cycle doses, a whole silane, H2, O2, O3 and N2O, that is only among the forms in which it lands from the gas. Atoms count as bonded within 1.22 times the sum of their covalent radii plus 0.1 Å, and hollows of different stacking aren't told apart.", "search": "The learned potential PET-MAD began 36 scans and 80 guesses with the bonds half made, and refined the lowest. A second search began from a low pose of WCl5* that DFT had relaxed. DFT tried 1 of the lowest paths, and a lower one may exist. Moves between sites and conformers are taken to be faster than the step. One calculator jumped between all these structures, which is the likely cause of any warning on its trajectory's energy.", "known_errors": ["Against 15 barriers of small molecules on Ru, Rh, Ir and NiAl, derived from measurements (three are those of functionals that match molecular beams, one of them RPBE), the mean absolute error was 0.41 eV (46% of the mean size) in rev-vdW-DF2, 0.50 (55%) in r²SCAN+rVV10, 0.35 (39%) in optB88-vdW and 0.16 (18%) in RPBE. On average rev-vdW-DF2 put the 7 from the gas 0.56 eV (77%) too low, the 5 splittings on the surface 0.29 eV (31%) too low and the 3 recombinations 0.28 eV (22%) too high. In rev-vdW-DF2, 29 differences between them of over 0.2 eV (0.87 on average) were 58% off, and 86% had the right sign. So rev-vdW-DF2 missed our pass mark (0.2 eV and 25%, with differences under 50% off and 85% right in sign). RPBE met it. Trends between faces are barely tested. No measured case had a halogen, a precursor or a large ligand, or was on Mo or a silicide.", "In all 26 whole reactions that were checked against tabulated enthalpies (of metal halides, carbonyls and RuO₄), all four methods put the way from the gaseous precursor to the film too far uphill, by a mean 1.6 to 1.9 eV a molecule (47% to 57% of the mean size). Their spread doesn't show this error, and how it's shared among the steps is unknown.", "A random 162 steps were searched again on PET-MAD alone, about three times as hard and from another seed. In rev-vdW-DF2 its top was over 0.1 eV lower (about 14% of a typical barrier) in 24, and that much higher in 11. Only 10 of the lower ones were converged saddles that lead to the products, and those were at most 0.5 eV lower.", "As a test of the program alone, VASP made r²SCAN+rVV10 single points on the same structures for 1099 steps of smaller fragments without spin. Its barriers differed from our DFT code's by a mean 0.004 eV (0.6% of their mean size), and by at most 0.03."], "outcome": "On the lowest proposed path DFT couldn't converge this step's saddle, so the barrier is only an estimate, which may be too high or too low. The top is no stationary point: DFT relaxed it with its reacting coordinates held where PET-MAD's path was highest, and with springs on any other bond within the adsorbate that was about to part. ", "reaction_energy_eV": {"rev-vdW-DF2": 1.06, "r²SCAN+rVV10": 0.97, "optB88-vdW": 1.06, "RPBE": 1.06, "range": "0.09 eV, 9% of their mean size (0.09 eV without RPBE)", "signs": "agree"}, "in_rev-vdW-DF2": {"apart": {"WCl5*": "W to 4 W; Cl to 1 W (×2); Cl to 2 W (×2)", "AlH3Cl*": "Al to 3 W; H to 1 W (×3)", "AlH2Cl*": "Al to 3 W; H to 1 W (×2)", "WHCl5*": "W to 3 W; Cl to 2 W (×2); Cl to 1 W (×2); H to 3 W"}, "at_the_top": {"bonds_to_the_slab_Å": {"W1–W(s)": [2.65, 2.81, 3.07, 3.12], "Cl2–W(s)": [2.45], "Cl3–W(s)": [2.46, 2.73], "Cl4–W(s)": [2.48], "Cl5–W(s)": [2.5], "Al7–W(s)": [2.58, 2.74, 2.91, 3.09], "H9–W(s)": [1.9], "H10–W(s)": [1.83], "H11–W(s)": [1.85]}, "own_bonds_Å": {"W1–Cl2": 2.53, "W1–Cl3": 2.84, "W1–Cl4": 2.44, "W1–Cl5": 2.44, "W1–Cl6": 2.36, "Al7–Cl8": 2.1, "W1–H9": 1.7, "Al7–H10": 1.78, "Al7–H11": 1.82}, "bader_charge_e": -1.69, "bader_charges_e": {"W1": 1.29, "Cl2": -0.51, "Cl3": -0.51, "Cl4": -0.52, "Cl5": -0.52, "Cl6": -0.52, "Al7": 1.83, "Cl8": -0.79}, "work_function_eV": {"clean": 5.02, "with_it": 5.73}, "d_band_centre_of_the_bonded_atoms_when_clean_eV": 0.0, "largest_move_of_a_slab_atom_Å": 0.14, "wavenumbers_cm-1": "29 41 51 52 69 77 90 105 110 118 134 158 173 181 185 205 210 221 238 259 272 279 329 388 522 551 670 1028 1120 1237 1421 1546 1734", "structure_Å": "W1 0.00 0.00 2.25; Cl2 -1.99 1.55 2.51; Cl3 -0.47 -2.80 2.26; Cl4 2.16 -1.09 2.57; Cl5 1.06 2.19 2.48; Cl6 -0.32 -0.32 4.56; Al7 -4.56 -2.61 2.08; Cl8 -4.88 -1.87 4.02; H9 -1.51 -0.61 1.76; H10 -5.65 -4.00 1.82; H11 -3.11 -3.70 1.93; W(s) -0.89 -1.22 0.07; W(s) -1.74 1.41 0.07; W(s) 1.90 -1.11 0.11; W(s) 1.02 1.47 0.08; W(s) 0.08 -3.79 0.08; W(s) -6.33 -1.16 0.01; W(s) -5.52 -3.81 0.01; W(s) -3.63 -1.16 -0.05; W(s) -2.75 -3.79 0.12"}}, "notes": ["In rev-vdW-DF2, r²SCAN+rVV10, optB88-vdW, RPBE the top lies below the reactants or the products, so the barrier is only the rise to the higher of those."], "doubts": ["Some of these results are doubtful; see the notes after them."], "notes_on_the_results": {"doubts": ["WHCl5* has a pose 0.27 eV lower in rev-vdW-DF2 that counts as broken, though its W–Cl distance is only 3.20 Å, so its energy depends on where a bond is taken to end."]}, "run_times": ["a search for a fragment's poses with the learned potential PET-MAD (70 atoms): 899 s on 16 vCPUs (AMD EPYC).", "a search for a step's saddles with the learned potential PET-MAD, 2 runs (75 atoms): 1,787 to 2,024 s each on 16 vCPUs (AMD EPYC, Intel Xeon).", "rev-vdW-DF2 search for a saddle and its ends in our DFT code, with the learned potential PET-MAD choosing the steps, 2 runs (75 atoms): 1,543 to 3,635 s each on 16 vCPUs (Intel Xeon).", "rev-vdW-DF2 relaxation of a slab in our DFT code (64 atoms): 78 s on 16 vCPUs (Intel Xeon).", "rev-vdW-DF2 single point on a slab in our DFT code, with a search for lower electronic states, 3 runs (64 to 75 atoms): 122 to 346 s each on 16 vCPUs (AMD EPYC, Intel Xeon).", "r²SCAN+rVV10 single point on a slab in our DFT code, with a search for lower electronic states, 2 runs (64 to 75 atoms): 151 to 214 s each on 16 vCPUs (AMD EPYC, Intel Xeon).", "optB88-vdW single point on a slab in our DFT code, with a search for lower electronic states, 2 runs (64 to 75 atoms): 45 to 107 s each on 16 vCPUs (AMD EPYC, Intel Xeon).", "RPBE single point on a slab in our DFT code, with a search for lower electronic states, 2 runs (64 to 75 atoms): 29 to 154 s each on 16 vCPUs (AMD EPYC, Intel Xeon).", "rev-vdW-DF2 relaxation of a held top in our DFT code, with the learned potential PET-MAD choosing the steps (75 atoms): 202 s on 16 vCPUs (Intel Xeon).", "rev-vdW-DF2 force constants of an adsorbate by finite differences in our DFT code, 2 runs (75 atoms): 840 to 3,211 s each on 16 vCPUs (AMD EPYC, Intel Xeon)."]}